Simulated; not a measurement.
{"formula": "Pt2AuZn2", "space_group": "P4/mbm", "property": "electric field gradients and quadrupole couplings", "method": {"name": "r²SCAN", "program": "dft", "known_error": "These runs use's own PAW data, which differ from the ground state's."}, "notes": ["The gradients are for atoms at rest. Vzz is the tensor's principal value of largest size. A coupling is the size of eQVzz/h, for the isotope's tabulated quadrupole moment Q (Stone, IAEA, INDC(NDS)-0833, 2021).", "Spin–orbit coupling is left out, which can move the gradients at and beside Pt and Au. In our tests it moved some heavy elements' by next to nothing, and Bi's in Bi₂Se₃ by over half.", "We haven't compared a gradient at Pt with measurement, so the known error doesn't cover it."], "caution": "Some of these results are doubtful; see the notes after them.", "structure": {"cell": {"a": 7.378, "c": 2.84}, "sites": [["Pt", "4g", 0.1386, 0.6386, 0], ["Au", "2a", 0, 0, 0], ["Zn", "4h", 0.3406, 0.8406, 0.5]], "relaxed_in": "r²SCAN", "starting_structure": "a calculated one from the Alexandria database"}, "values": {"sites": {"Pt": {"Vzz_1e21_V_per_m2": -10.6, "asymmetry": 0.9}, "Au": {"Vzz_1e21_V_per_m2": 7.5, "asymmetry": 0.0, "Vzz_axis": "along c (towards a neighbouring Au)", "isotope": "197Au", "quadrupole_coupling_size_MHz": 99.2, "highest_NQR_line_MHz": 49.6}, "Zn": {"Vzz_1e21_V_per_m2": -5.27, "asymmetry": 0.81, "isotope": "67Zn", "quadrupole_coupling_size_MHz": 15.5, "highest_NQR_line_MHz": 4.24}}}, "ground_state": {"method": "r²SCAN", "program": "dft", "energy_above_hull_meV_per_atom": 91, "magnetic_order": "none"}, "notes_on_the_results": {"notes": ["By Löwdin's projections in the DFT code, Au's d orbitals hold 9.77 electrons, and dxy + dx²−y² − (dxz + dyz)/2 − dz² is −0.02, with z along the axis of Vzz. These counts move charge from anions to cations, so they compare only between sites with like neighbours, and to about 0.03 electron. A positive imbalance makes Vzz more positive, but uneven p orbitals, which aren't counted, often outweigh it.", "The gradient at Pt is what is left of large parts that cancel.", "The gradient at Au is less sure than the known error says. Those of linear gold(I) were 11 to 38% too small, and those of square-planar gold(III) up to 1.9 mm/s off, most of all where the measured one is near zero.", "At Pt and Zn, a coarser mesh of k-points may change the gradient by up to a quarter, or by 0.04 × 10²¹ V/m² where it is small.", "Where the asymmetry is near 1, Vzz's sign and axis say little."]}, "run_times": {"this_property": ["r²SCAN single point with electric field gradients (10 atoms, 2,592 k-points): 49 s on 4 vCPUs (Intel Xeon).", "r²SCAN single point with electric field gradients on a coarser k-mesh as a check (10 atoms, 1,152 k-points): 54 s on 4 vCPUs (Intel Xeon).", "r²SCAN single point (10 atoms, 550 k-points): 17 s on 4 vCPUs (AMD EPYC).", "Together these used 8.0 vCPU-minutes."]}}